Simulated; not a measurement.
{"formula": "CsScSnCl6", "space_group": "P312", "property": "relaxed structure and formation energy", "method": {"name": "r²SCAN+rVV10", "program": "dft"}, "notes": ["A learned potential took the relaxation's first steps, and DFT finished it. No distortion of lower symmetry was looked for, except any that an order of spins or orbitals brings, so the crystal may be unstable against one.", "The values with spin–orbit coupling rest on a further run, with no atom moved. All the others leave it out.", "The hull is built from a list of measured and predicted phases of these elements, in the same method. Most of those were relaxed by a learned potential and then loosely by DFT, which in a few left the potential's cell as it was.", "In our tests the cohesive energies of 22 transition metals missed by 0.4 eV per atom on average, and a compound carries its elements' errors in proportion.", "Our list of phases has no other structure of this formula, so none was compared.", "The gap of a halide in r²SCAN+rVV10 is typically 25 to 35% too narrow, by our tests."], "caution": "Some of these results are doubtful; see the notes after them.", "structure": {"cell": {"a": 7.008, "c": 7.375}, "sites": [["Cs", "1a", 0, 0, 0], ["Sc", "1d", "1/3", "2/3", 0.5], ["Sn", "1f", "2/3", "1/3", 0.5], ["Cl", "6l", 0.0347, 0.3881, 0.3019]], "relaxed_in": "r²SCAN+rVV10", "before_relaxation": {"source": "a calculated one from the Alexandria database", "space_group": "P312", "cell": {"a": 7.123, "c": 7.554}, "sites": [["Cs", "1a", 0, 0, 0], ["Sc", "1d", "1/3", "2/3", 0.5], ["Sn", "1f", "2/3", "1/3", 0.5], ["Cl", "6l", 0.0354, 0.3923, 0.3052]]}}, "values": {"formation_energy_eV_per_atom": -2.038, "energy_above_hull_meV_per_atom": 60, "cohesive_energy_eV_per_atom": 3.85, "band_gap_eV": 3.27, "gap_is_direct": false, "least_direct_gap_eV": 3.3, "density_g_per_cm3": 2.7, "volume_Å3_per_atom": 34.85, "magnetic_order": "none", "formation_energy_with_spin_orbit_eV_per_atom": -2.035, "band_gap_with_spin_orbit_eV": 3.24, "least_direct_gap_with_spin_orbit_eV": 3.27, "dimensions_of_bonding": 3, "is_polar": false, "nearest_neighbours_Å": {"Sc–Cl": 2.5, "Sn–Cl": 2.82, "Cs–Cl": 3.43}, "neighbours": {"Cs": "6 Cl at 3.43 Å [CsCl₆ octahedron, angles 82 to 103°]", "Sc": "6 Cl at 2.50 Å [ScCl₆ octahedron, angles 87 to 95°]", "Sn": "6 Cl at 2.82 Å [SnCl₆ octahedron, angles 75 to 96°]", "Cl": "1 Sc at 2.50 Å, 1 Sn at 2.82 Å (Sc–Cl–Sn 99°) and 1 Cs at 3.43 Å"}, "lowest_mixture_of_other_formulas": [{"formula": "Cs3Sc2Cl9", "space_group": "R-3c", "share_of_atoms": 0.518, "formation_energy_eV_per_atom": -2.547, "structure_is_from": "the Materials Project"}, {"formula": "SnCl2", "space_group": "Pnma", "share_of_atoms": 0.333, "formation_energy_eV_per_atom": -1.218, "structure_is_from": "the Materials Project"}, {"formula": "ScCl3", "space_group": "R-3", "share_of_atoms": 0.148, "formation_energy_eV_per_atom": -2.51, "structure_is_from": "the Materials Project"}], "energy_above_that_mixture_meV_per_atom": 60}, "notes_on_the_results": {"notes": ["In a separate calculation of its elastic constants at 0 K, a strain lowered the structure's energy, so it came out mechanically unstable. These values are for it undistorted.", "Through its 6 Cl, Sc shares edges with 3 Sn. Through its 6 Cl, Sn shares edges with 3 Sc. That count leaves out Cs.", "The formation energy is relative to bcc Cs, hcp Sc (ferromagnetic in r²SCAN+rVV10, unlike the real metal; the moments lower that metal by about 40 meV per Sc atom), grey Sn and Cl₂ molecules.", "No moments survive from a start with parallel spins.", "The band gap is indirect, from a point near k = (0.67, −0.33, 0.4) to a point near k = (0.33, −0.17, 0.08). The least direct gap lies at a point near k = (0.67, −0.33, 0.33). Here k is in the reciprocal axes of the conventional cell."], "on_the_method": {"known_error": "On compounds with a large volume per atom in our tests, it missed measured formation enthalpies by 0.06 eV per atom and volumes by 1.7% on average. Its competing phases and elements may have used any of our builds. Put on one zero, their energies agreed within 0.13 meV per atom in nine of ten, but about one magnetic run in fifty ended in another state."}}, "run_times": {"relaxation_and_ground_state": ["The learned potential PET-MAD, first guess at the structure, which DFT may not use (9 atoms): 14 s on 4 vCPUs (AMD EPYC).", "r²SCAN+rVV10 single point, 3 runs (9 atoms): from 5 s (3×3×3 k-mesh) to 18 s (48 k-points, spin-polarised) on 4 vCPUs, summing to 38 s.", "r²SCAN+rVV10 relaxation (9 atoms, 48 k-points, 7 steps): 29 s on 4 vCPUs (Intel Xeon).", "r²SCAN+rVV10 single point with band energies, 2 runs (9 atoms, 48 k-points): 8 s (bands at 25 k-points) and 10 s (bands at 35 k-points) on 4 vCPUs (AMD EPYC).", "r²SCAN+rVV10+SOC single point with band energies (9 atoms, 3×3×3 k-mesh, bands at 13 k-points): 9 s on 16 vCPUs (AMD EPYC).", "Together these used 9.0 vCPU-minutes."]}}